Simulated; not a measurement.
{"formula": "BaMgFeF7", "space_group": "P2_1/c", "property": "altermagnetism and spin splitting", "method": {"name": "r²SCAN+U (U = 2.5 eV on Fe)", "program": "dft", "known_error": "Its classing of a given order agreed with a second analysis for all 137 antiferromagnets in our tests, so it is as sure as the calculated order and structure."}, "notes": ["These values belong to the calculated collinear order, which may well not be the real one, and another order would have others.", "The remaining notes are on the crystal's structure and ground state.", "In our tests on five chlorides and bromides, the gap in r²SCAN with a U was up to 1.5 eV too narrow. We have tested no fluoride, whose gap may be several eV too narrow.", "r²SCAN+U can choose the wrong magnetic order, or give one to a crystal that really has none."], "caution": "Some of these results are doubtful; see the notes after them.", "values": {"is_altermagnet": false, "largest_spin_moment_within_a_sphere_μB": 4.04, "best_other_order_less_best_altermagnet_meV_per_magnetic_atom": -0.4}, "structure": {"cell": {"a": 5.545, "b": 9.861, "c": 9.566, "beta": 92.94}, "sites": [["Ba", "4e", 0.2369, 0.1791, 0.0009], ["Mg", "4e", 0.1982, 0.6063, 0.8098], ["Fe", "4e", 0.3051, 0.6093, 0.187], ["F", "4e", 0.0288, 0.7151, 0.2488], ["F", "4e", 0.1134, 0.5405, 0.6275], ["F", "4e", 0.1254, 0.0491, 0.6299], ["F", "4e", 0.2462, 0.6898, 0.0002], ["F", "4e", 0.3831, 0.053, 0.3739], ["F", "4e", 0.3871, 0.5426, 0.3679], ["F", "4e", 0.4762, 0.7193, 0.7475]], "relaxed_in": "r²SCAN+U (U = 2.5 eV on Fe)", "starting_structure": "a calculated one from the Materials Project"}, "ground_state": {"method": "r²SCAN+U", "program": "dft", "energy_above_hull_meV_per_atom": 3, "magnetic_order": "antiferromagnetic", "kind_of_order_is_decided_in_this_method": false}, "notes_on_the_results": {"notes": ["In the calculated order, spins are opposed in all of the Fe–Fe pairs at 4.79 Å and in all at 5.26 Å. The real crystal's pattern can be another.", "It isn't an altermagnet, since an inversion takes one spin's atoms to the other's, which makes the two spins' bands the same at every k-point. Of the orders that were searched, the best altermagnet lies within 0.5 meV per Fe of it, which is too close to rank. That compares the best order of each sort on the structure and k-points of the search's rougher runs, and so leaves out what each gains by relaxing.", "The remaining notes are on the crystal's structure and ground state.", "The magnetic order is undecided, since the lowest states are too close to rank with confidence.", "The gap depends on the order: in r²SCAN+U and on the same k-points, another state, with a net moment of 2.5 μB per formula unit, has a gap that is 0.07 eV narrower."]}}